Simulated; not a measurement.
{"formula": "TlNpS2F", "space_group": "P2_1/m", "property": "electric field gradients and quadrupole couplings", "method": {"name": "r²SCAN+rVV10", "program": "dft", "known_error": "In our tests on 74 crystals, none a known magnet or with a U, 83 quadrupole couplings lay typically 10% from the measured ones, but small ones can be far off, and in four salts with nearly degenerate d orbitals Fe's Mössbauer splittings were mostly 1.6 to 3 times too large."}, "notes": ["The gradients are for atoms at rest. Vzz is the tensor's principal value of largest size. A coupling is the size of eQVzz/h, for the isotope's tabulated quadrupole moment Q (Stone, IAEA, INDC(NDS)-0833, 2021). A site's number counts its element's sites in the structure's order.", "Spin–orbit coupling is left out, which can move the gradients at and beside Tl and Np. In our tests it moved some heavy elements' by next to nothing, and Bi's in Bi₂Se₃ by over half.", "We haven't compared a gradient at Tl with measurement, so the known error doesn't cover it.", "The gradients are those of the magnetic state, whose order, uneven filling of the orbitals or slight distortion can give a site a gradient or an asymmetry that the structure's symmetry forbids. Where it makes a site's atoms differ, the largest is given. An NQR line leaves out the hyperfine field of that order, which would split it.", "The remaining notes are on the crystal's structure and ground state.", "A partly filled 5f shell has several states in r²SCAN, and a calculation can end in one that is up to 0.1 eV per atom above the lowest, with another gap and another ranking of the magnetic orders.", "The ground state's moments on neptunium are the spins alone, without the orbital moments that spin–orbit coupling brings. The real moments on neptunium, and their order, may be quite different, or they may vanish.", "r²SCAN+rVV10 can choose the wrong magnetic order, or give one to a crystal that really has none."], "caution": "Some of these results are doubtful; see the notes after them.", "values": {"sites": {"Tl": {"Vzz_1e21_V_per_m2": -2.64, "asymmetry": 0.73}, "Np": {"Vzz_1e21_V_per_m2": null}, "S1": {"Vzz_1e21_V_per_m2": -0.113, "asymmetry": 0.91, "Vzz_axis": "along a", "isotope": "33S", "quadrupole_coupling_size_MHz": 0.189, "highest_NQR_line_MHz": 0.107}, "S2": {"Vzz_1e21_V_per_m2": -1.21, "asymmetry": 0.63, "Vzz_axis": "towards a neighbouring Np", "isotope": "33S", "quadrupole_coupling_size_MHz": 2.02, "highest_NQR_line_MHz": 1.08}, "F": {"Vzz_1e21_V_per_m2": 2.94, "asymmetry": 0.47}}}, "structure": {"cell": {"a": 7.798, "b": 4.025, "c": 8.568, "beta": 106.58}, "sites": [["Tl", "2e", 0.2298, 0.25, 0.311], ["Np", "2e", 0.3186, 0.25, 0.817], ["S", "2e", 0.6499, 0.25, 0.3776], ["S", "2e", 0.6826, 0.25, 0.9648], ["F", "2e", 0.0377, 0.25, 0.7366]], "relaxed_in": "r²SCAN+rVV10", "starting_structure": "a calculated one from the Alexandria database"}, "ground_state": {"method": "r²SCAN+rVV10", "program": "dft", "energy_above_hull_meV_per_atom": 101, "magnetic_order": "ferromagnetic", "kind_of_order_is_decided_in_this_method": false}, "notes_on_the_results": {"notes": ["In 10²¹ V/m², Vzz comes out as +19.9 (asymmetry 0.53) at Np. That isn't given as a value, since the f shell may be partly filled, and this calculation can't be relied on for which of its orbitals are filled.", "By Löwdin's projections, S1's p orbital along the axis of Vzz holds 1.55 electrons, and the two across it 1.50 each on average; S2's p orbital along the axis of Vzz holds 1.54 electrons, and the two across it 1.50 each on average. These counts move charge from anions to cations, so they compare only between sites with like neighbours, and to about 0.03 electron. In our tests an imbalance of under 0.2 electron followed the gradient poorly.", "Where the asymmetry is near 1, Vzz's sign and axis say little.", "The remaining notes are on the crystal's structure and ground state.", "The magnetic order is undecided, since the states that were compared may fill their orbitals differently.", "r²SCAN puts the filled 5f levels of neptunium too high and the empty ones too low, so the real gap may be much wider than r²SCAN's. The ground state leaves out spin–orbit coupling, which may narrow its gap."]}, "run_times": {"this_property": ["r²SCAN+rVV10 single point with electric field gradients (10 atoms, 150 k-points, spin-polarised): 5.8 min on 16 vCPUs (Intel Xeon).", "r²SCAN+rVV10 single point (10 atoms, 150 k-points, spin-polarised): 4.0 min on 16 vCPUs (Intel Xeon).", "Together these used 2.6 vCPU-hours."]}}